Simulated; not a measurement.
{"formula": "SrMnTi(PO4)3", "space_group": "Cc", "property": "band gap and magnetic moments under pressure", "method": {"name": "r²SCAN+U (U = 1.7 eV on Mn and 1.4 eV on Ti), from cells of slightly less and more volume with the shape and atoms relaxed, at 0 K", "program": "dft", "known_error": "In our tests of r²SCAN on nine mostly stiff crystals without moments, the gap's dE/d ln V was on average 1.0 eV from the measured one and its dE/dP 7 meV per GPa, though a soft crystal's error per GPa can be many times that, and those tests say nothing of a magnet's slopes."}, "notes": ["The remaining notes are on the crystal's structure and ground state.", "In our tests on oxides, the gap in r²SCAN with a U missed measured ones by 0.5 eV on average, and was about as often too wide as too narrow.", "r²SCAN+U can choose the wrong magnetic order, or give one to a crystal that really has none.", "With a U, an order of the d orbitals can distort a crystal far more than it really does."], "caution": "Some of these results are doubtful; see the notes after them.", "structure": {"cell": {"a": 14.867, "b": 8.398, "c": 9.18, "beta": 124.82}, "sites": [["Sr", "4a", 0, 0.2334, 0], ["Mn", "4a", 0.1446, 0.2468, 0.4444], ["Ti", "4a", 0.3552, 0.252, 0.0457], ["P", "4a", 0.1045, 0.1011, 0.7425], ["P", "4a", 0.2488, 0.4642, 0.2337], ["P", "4a", 0.3941, 0.1044, 0.7477], ["O", "4a", 0.0102, 0.1908, 0.7318], ["O", "4a", 0.0926, 0.1016, 0.5683], ["O", "4a", 0.099, 0.0743, 0.2819], ["O", "4a", 0.1685, 0.4302, 0.576], ["O", "4a", 0.18, 0.3467, 0.2548], ["O", "4a", 0.2099, 0.1791, 0.8981], ["O", "4a", 0.2953, 0.1836, 0.5873], ["O", "4a", 0.3267, 0.4392, 0.9067], ["O", "4a", 0.3279, 0.376, 0.2028], ["O", "4a", 0.391, 0.0781, 0.2242], ["O", "4a", 0.4012, 0.1311, 0.921], ["O", "4a", 0.4947, 0.172, 0.7621]], "relaxed_in": "r²SCAN+U (U = 1.7 eV on Mn and 1.4 eV on Ti)", "starting_structure": "a guess, made by putting other elements into a known structure and scaling its cell"}, "values": {"gap_slope_with_pressure_meV_per_GPa": null, "gap_slope_with_log_volume_eV": null, "least_direct_gap_slope_with_log_volume_eV": null, "log_moment_slope_with_log_volume": 0.09, "hydrostatic_bulk_modulus_GPa": 103}, "ground_state": {"method": "r²SCAN+U", "program": "dft", "energy_above_hull_meV_per_atom": 21, "band_gap_eV": 1.17, "magnetic_order": "ferromagnetic"}, "notes_on_the_results": {"notes": ["With 2% less and more volume (steps of 0.02 in ln V), and the shape and atoms relaxed, in the same magnetic order, the pressure changes by +2.01 and −2.13 GPa, which is a bulk modulus of 103 GPa. Each 1% of volume changes a by 0.33%, b by 0.47% and c by 0.16%, and the angles too.", "The r²SCAN+U gap changes by +84 meV when squeezed and by −70 meV when stretched. Those make no single slope. The squeezed side alone gives a dE/d ln V of −4.21 eV and the stretched side −3.48, and neither counts as a result.", "The least direct gap changes by +84 meV when squeezed and by −70 meV when stretched. Those make no single slope. The squeezed side alone gives a dE/d ln V of −4.21 eV and the stretched side −3.48, and neither counts as a result.", "The integral of the spin density's size, which is 0.23 μB per atom, changes by −0.14% when squeezed and by +0.23% when stretched, so d ln m/d ln V is 0.09. The net moment doesn't change.", "Its elastic constants didn't settle whether the structure is mechanically stable, and these results are for it with its symmetry kept.", "The remaining notes are on the crystal's structure and ground state.", "The crystal's relaxation began in space group R3c with 36 atoms in the primitive cell, and didn't keep that symmetry.", "The gap depends on the magnetic order: on the k-points of the final runs in r²SCAN+U, an order with opposed spins at +3.5 meV per Mn has a gap about 0.4 eV wider than the given order's."]}, "run_times": {"this_property": ["r²SCAN+U relaxation in a fixed cell, 9 runs (36 atoms, 96 k-points, spin-polarised): from 2.2 min (4 steps) to 4.5 min (7 steps) on 16 vCPUs (AMD EPYC), summing to 33 min.", "r²SCAN+U single point with band energies, 3 runs (36 atoms, 96 k-points, bands at 34 k-points, spin-polarised): 84 to 99 s each on 16 vCPUs (AMD EPYC), summing to 4.5 min.", "Together these used 9.9 vCPU-hours."]}}